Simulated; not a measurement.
{"formula": "Ga7AlO12", "space_group": "P-1", "property": "point defect", "of": {"defect": "Si on Al's site"}, "method": {"name": "HSE06 supercell at one k-point, with the atoms held where r²SCAN left them after a search in PBEsol, and corrected for its size", "program": "VASP 6.6.1, with our DFT code for the band gap and the permittivities, and pydefect 0.10.1 for the correction", "known_error": "Twenty donors' levels were 0.13 eV from measured ones on average, but the eight deeper than 0.1 eV were 0.3 off and the worst 1.2."}, "notes": ["Charges from +1 to −1 were calculated, in a supercell of 120 atoms whose images lie 9.7 Å apart. There, at one mean-value k-point, away from Γ, VASP relaxed eight defect structures with PBEsol, and then, with r²SCAN, the best at each charge that the defect held. A relaxation stops, often at its first step in the second functional, once it is predicted to gain under 4 meV more in the first or 8 meV in the second, and that gain is counted. One that runs out of steps may have up to 50 meV left. The size correction (after Kumagai and Oba) uses a static permittivity of 9.6 to 12.1 by axis.", "Only the nearest neighbours are listed, so longer bonds may be left out.", "The remaining notes are on the crystal's structure and ground state.", "The gap in r²SCAN is typically 20 to 30% too narrow, by our tests."], "caution": "Some of these results are doubtful; see the notes after them.", "values": {"host_band_gap_eV": 4.38, "stable_charges": [1, 0], "transition_levels": [{"charges": "+1/0", "above_valence_band_eV": 4.34, "below_conduction_band_eV": 0.04, "kind": "shallow donor"}]}, "structure": {"cell": {"a": 7.48, "b": 7.593, "c": 8.363, "alpha": 72.73, "beta": 75.3, "gamma": 67.4}, "sites": [["Ga", "2i", 0.0273, 0.291, 0.2881], ["Ga", "2i", 0.0935, 0.0899, 0.7048], ["Ga", "2i", 0.1635, 0.6586, 0.0444], ["Ga", "2i", 0.2259, 0.4576, 0.4614], ["Ga", "2i", 0.2768, 0.0415, 0.0368], ["Ga", "2i", 0.3427, 0.8434, 0.4545], ["Ga", "2i", 0.4102, 0.4113, 0.7969], ["Al", "2i", 0.4709, 0.21, 0.2102], ["O", "2i", 0.0376, 0.3103, 0.5267], ["O", "2i", 0.0516, 0.276, 0.0557], ["O", "2i", 0.1235, 0.8831, 0.618], ["O", "2i", 0.1249, 0.8677, 0.1315], ["O", "2i", 0.197, 0.4721, 0.6954], ["O", "2i", 0.2207, 0.4358, 0.2195], ["O", "2i", 0.2924, 0.0622, 0.2753], ["O", "2i", 0.3099, 0.0189, 0.8047], ["O", "2i", 0.3752, 0.6338, 0.3697], ["O", "2i", 0.3802, 0.6229, 0.878], ["O", "2i", 0.4496, 0.2231, 0.4359], ["O", "2i", 0.4619, 0.1936, 0.9779]], "relaxed_in": "r²SCAN", "starting_structure": "an ordered model of a disordered alloy, made by putting other elements into a structure from the Materials Project or the Crystallography Open Database and relaxing it with the learned potential PET-OMat"}, "ground_state": {"method": "r²SCAN", "program": "our DFT code", "energy_above_hull_meV_per_atom": 2, "magnetic_order": "none"}, "notes_on_the_results": {"notes": ["VASP then ran HSE06 on two of the defect's structures and on the perfect cell, with the atoms held. Those are the states that were stable in r²SCAN or might become so, and the hybrid hasn't tested any other charge. The valence-band top is the perfect cell's highest level, moved by r²SCAN's step from its k-point to the true top, and the gap of 4.4 eV is HSE06's by our DFT code.", "As the Fermi level rises through the gap, the defect's charge goes from +1 to 0. (+1/0) is shallow: no deeper state of its electron was found, and a hydrogen-like model with a calculated band mass of 0.28 free-electron masses binds it by roughly 0.035 eV. No negative state was found to be stable in the gap.", "Counting from the valence-band top, the study from r²SCAN's energies, in the same gap, has (+1/0) shallow, about 0.035 eV from the conduction-band bottom by a hydrogen-like model.", "At a charge of +1, it has 6 O at 1.78 to 1.89 Å, where Al had 6 O at 1.87 to 2.00 Å.", "In HSE06 some of the charge is in a band at a charge of 0, so that state is left out.", "At a charge of −1 the extra electrons spread widely from each of the search's usual starting structures that settled in PBEsol, whose conduction band lies too low. So four distorted starting structures were relaxed again at a k-point where that band lies 1.10 eV higher. None gave a settled structure with those electrons localised in the gap. A DX centre isn't ruled out.", "These further numbers aren't settled. A state at a charge of 0 isn't counted, since some of the charge is in a band. If it is counted, then by HSE06's own states, at +1 and 0, (+1/0) lies 0.30 eV inside the conduction band. The energy of so spread an electron depends on the cell. At its one k-point, the perfect crystal's lowest empty level lies 0.62 eV above the conduction-band bottom, and the electron gains up to 0.11 eV by exchange with itself.", "A shallow level's depth isn't the hybrid's own, since the model takes its mass and permittivity from the study in r²SCAN. HSE06 often makes so wide a gap too narrow, by a few tenths of an eV or, in the widest, by over 2 eV, so levels may lie further from one edge or both than is given, and one just inside the true gap may be missed."]}, "run_times": {"this_property": ["Our DFT code, r²SCAN single point (40 atoms, 3×3×3 k-mesh): 16 s on 4 vCPUs (AMD EPYC 9R45).", "Our DFT code, HSE06 single point with band energies (40 atoms, 18 k-points, bands at 1 k-point): 4.1 min on 16 vCPUs (AMD EPYC).", "Our DFT code, r²SCAN single point with band energies (40 atoms, 48 k-points, bands at 4 k-points): 19 s on 16 vCPUs (AMD EPYC).", "Our DFT code, r²SCAN DFPT Γ-point phonons, permittivity and Born charges with their ground state (40 atoms, 3×3×3 k-mesh, further k-points of its own for the field's response): 4.3 min on 16 vCPUs (AMD EPYC).", "pydefect, finite-size charge corrections, 8 runs: 2 s each on 4 vCPUs, summing to 16 s.", "Its runs, timed or not, include those on the perfect crystal, and the semilocal search for the defect's structures."]}}